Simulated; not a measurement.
{"formula": "Y2(CN2)3", "space_group": "C2/m", "property": "point defect", "of": {"defect": "interstitial Y"}, "method": {"name": "HSE06 supercell at one k-point, with the atoms held where r²SCAN left them after a search in PBEsol, and corrected for its size", "program": "VASP 6.6.1, with our DFT code for the band gap and the permittivities, and pydefect 0.10.1 for the correction", "known_error": "This sort of defect wasn't checked systematically, but donors' levels deeper than 0.1 eV were 0.3 eV from measured ones on average, and anion vacancies' 0.5 eV."}, "notes": ["Charges from +3 to −1 were calculated, in a supercell of 66 atoms whose images lie 10.1 Å apart. There, at one mean-value k-point, away from Γ, VASP relaxed 13 defect structures with PBEsol, and then, with r²SCAN, the best at each charge that the defect held. A relaxation stops, often at its first step in the second functional, once it is predicted to gain under 4 meV more in the first or 8 meV in the second, and that gain is counted. One that runs out of steps may have up to 50 meV left. The size correction (after Kumagai and Oba) uses a static permittivity of 7.9 to 15.9 by axis.", "Each charge's spin was chosen in PBEsol, at a k-point that splits degenerate levels, so a higher one may be the true one. Only its likeliest places were calculated, so a lower one may have been missed. Only the nearest neighbours are listed, so longer bonds may be left out.", "The remaining notes are on the crystal's structure and ground state.", "The gap in r²SCAN is typically 20 to 30% too narrow, by our tests."], "caution": "Some of these results are doubtful; see the notes after them.", "structure": {"cell": {"a": 14.299, "b": 3.779, "c": 5.22, "beta": 95.95}, "sites": [["Y", "4i", 0.1342, 0, 0.5704], ["C", "2a", 0, 0, 0], ["C", "4i", 0.3284, 0, 0.9057], ["N", "4i", 0.0118, 0, 0.2354], ["N", "4i", 0.31, 0, 0.6682], ["N", "4i", 0.3434, 0, 0.1377]], "relaxed_in": "r²SCAN", "starting_structure": "a calculated one from the Materials Cloud three-dimensional crystals database, as copied in the data set Massive Atomic Diversity"}, "values": {"host_band_gap_eV": 3.57, "stable_charges": null, "transition_levels": [{"charges": "+3/+2", "above_valence_band_eV": 1.73, "below_conduction_band_eV": 1.84}, {"charges": "+2/+1", "above_valence_band_eV": 2.93, "below_conduction_band_eV": 0.64}]}, "ground_state": {"method": "r²SCAN", "program": "our DFT code", "energy_above_hull_meV_per_atom": 0, "magnetic_order": "none"}, "notes_on_the_results": {"notes": ["VASP then ran HSE06 on four of the defect's structures and on the perfect cell, with the atoms held. Those are the states that were stable in r²SCAN or might become so, and the hybrid hasn't tested any other charge. The valence-band top is the perfect cell's highest level, moved by r²SCAN's step from its k-point to the true top, and the gap of 3.6 eV is HSE06's by our DFT code.", "A charge of −1 isn't counted, since its last carriers are probably the band's own, which only so small a cell holds near the defect.", "As the Fermi level rises through the gap, the defect's charge seems to go from +3 to +2, then +1, then −1. (+3/+2) lies 1.73 eV above the valence-band top and 1.84 eV below the conduction-band bottom. (+2/+1) lies 2.93 eV above the valence-band top and 0.64 eV below the conduction-band bottom. (+1/−1) isn't settled: at a charge of 0, its electron might trap itself in so polar a crystal, and no distortion that would trap it was calculated. The charge of −1 may not be stable at all, since the state at a charge of 0 may lie lower.", "Counting from the valence-band top, the study from r²SCAN's energies, in the same gap, has (+3/+2) at 1.67 eV; (+2/+1) at 2.82 eV; (+1/0) not settled.", "At a charge of +3, it has 7 N at 2.30 to 2.75 Å. At a charge of +2, with one unpaired electron and 49% of the atoms' spin on one Y, it has 8 N at 2.41 to 2.71 Å. At a charge of +1, it has 8 N at 2.42 to 2.75 Å and 2 Y at 2.94 Å. At a charge of −1, it has 8 N at 2.45 to 2.70 Å and 4 Y at 2.91 to 2.95 Å.", "At a charge of −1 a carrier has a wide orbital, which in so small a cell gains up to 0.16 eV too much by exchange with itself, so it may be bound that much less.", "These further numbers aren't settled. By HSE06's own states, at +3, +2, +1 and −1, (+1/−1) lies 0.14 eV below the conduction-band bottom. The energy of so spread an electron depends on the cell. At its one k-point, the perfect crystal's lowest empty level lies 0.19 eV above the conduction-band bottom, and the electron gains up to 0.16 eV by exchange with itself.", "HSE06 often makes so wide a gap too narrow, by a few tenths of an eV or, in the widest, by over 2 eV, so levels may lie further from one edge or both than is given, and one just inside the true gap may be missed."]}, "run_times": {"this_property": ["Our DFT code, r²SCAN single point (11 atoms, 72 k-points): 6 s on 4 vCPUs (Intel Xeon).", "Our DFT code, HSE06 single point with band energies (11 atoms, 72 k-points, bands at 3 k-points): 37 s on 16 vCPUs (AMD EPYC).", "Our DFT code, r²SCAN single point with band energies (11 atoms, 162 k-points, bands at 4 k-points): 8 s on 4 vCPUs (AMD EPYC).", "Our DFT code, r²SCAN DFPT Γ-point phonons, permittivity and Born charges with their ground state (11 atoms, 135 k-points, further k-points of its own for the field's response): 19 s on 16 vCPUs (AMD EPYC).", "pydefect, finite-size charge corrections, 20 runs: 2 s each on 4 vCPUs, summing to 40 s.", "Its runs, timed or not, include those on the perfect crystal, and the semilocal search for the defect's structures."]}}